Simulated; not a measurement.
{"material": "HfSe₃ on PbI₂", "family": "stacked monolayers of unlike semiconductors", "design": {"first": "PbI2", "second": "HfSe3"}, "what": "The band offsets of one monolayer on another. The barrier for an electron is the second sheet's conduction edge less the first's, and for a hole the first's valence edge less the second's. Where a sheet's two faces are of different elements, the one named last faces the other sheet. A polar sheet's free structure may be given either way up. No sheet's stability was tested. Structures are Cartesian, in Å.", "method": "The programs are VASP 6.6.1 (our patched build r9) and our DFT code, both without spin polarisation. Each free sheet is relaxed in r²SCAN+rVV10 in VASP, within its structure type, after a rough relaxation in PBEsol. Its band edges against the vacuum are from HSE06 in VASP, plus a shift by spin–orbit coupling. Its r²SCAN edges, which are given for comparison, are also VASP's, without the coupling. For PbI₂, the spin–orbit shift is the difference between HSE06's bands with and without the coupling, in our DFT code. That sheet's bands are then interpolated onto a finer k-mesh, with the help of r²SCAN's bands with the coupling, also from our DFT code. For HfSe₃, the spin–orbit shift is from r²SCAN in VASP. A slightly strained common cell gives the spacing, the binding and the dipole that joining makes, which is added to the offsets. The stack is relaxed in r²SCAN+rVV10 in VASP, with no dipole correction, and then in our DFT code, with a dipole correction, to forces of 0.03 eV/Å. Its binding and dipole are from single points in r²SCAN+rVV10 in our DFT code, with a dipole correction and without spin–orbit coupling. The common cell stands for a twisted or incommensurate stack, on which the spacing and binding depend. The sheets' mixing of states and screening of each other are left out, as are excitons, and an alloy is one ordered cell. The check against measurements used only VASP, with spin–orbit shifts from r²SCAN, so the steps in our DFT code are untested against measurement.", "check_against_measurements": {"summary": "No barrier for electrons was scored against a measurement in this family. Five between dichalcogenides of Mo, W or Pt were missed by 0.07 eV on average (Baranowski 2017, Li 2021, Catanzaro 2023, Zhao 2024, Zhang 2025). The one that was found for another sheet, from MoS₂ into BN, is converted from two measurements for holes that disagree (Xing 2020, Huberich 2026), and the calculation is 1.3 eV under their mean. The barrier for holes failed its check, mostly through doubtful measurements that it missed by up to 2.8 eV, as from WSe₂ into SnS₂ (Zribi 2019). It was 0.4 to 0.5 eV too small into BN from three dichalcogenides (Ulstrup 2019, Sushko 2020, Magorrian 2022), and 0.4 too large from MoSe₂ into PbI₂ (Xiao 2020). From WS₂ into GaS it is 0.97 eV, against 0.58 for stoichiometric GaS and 0.92 for a sulphur-poor film (Lu 2021). The least change below is a guess from those misses. No binding energy was checked.", "properties": {"barrier for electrons": {"bar": "unchecked", "least_change_taken_as_resolved": "0.6 eV"}}, "failed": {"barrier for holes": "an error in a change of 1.12 eV, against a bar of 0.35 and 1.07 for predicting no change, mostly through three doubtful measurements among nine"}}, "caution": "Some of these results are doubtful; see the notes after them.", "first": {"name": "PbI2", "formula": "PbI2", "structure_type": "octahedra, like CdI₂", "edges_against_the_facing_vacuum_eV": {"r2SCAN": {"valence": -6.648, "conduction": -3.652}, "HSE06": {"valence": -6.923, "conduction": -3.611}, "HSE06_with_spin_orbit_shift": {"valence": -6.747, "conduction": -4.297}}, "edges_in_this_cell's_zone": ["0.29 Å⁻¹ from Γ", "Γ"], "gap_eV": 2.45, "least_direct_gap_eV": 2.702, "vacuum_rise_from_far_to_facing_side_eV": 0.0, "before_relaxing": {"symbols": ["I", "Pb", "I"], "cell": [[4.4902, 0.0, 0.0], [-2.2451, 3.888627, 0.0], [0.0, 0.0, 17.543427]], "positions": [[0.0, 2.592418, 7.0], [0.0, 0.0, 8.771713], [2.2451, 1.296209, 10.543427]]}, "relaxed": {"symbols": ["I", "Pb", "I"], "cell": [[4.564774, 0.0, 0.0], [-2.282387, 3.95321, 0.0], [0.0, 0.0, 17.767776]], "positions": [[-0.0, 2.635473, 7.0], [-0.0, 0.0, 8.883888], [2.282387, 1.317737, 10.767776]]}}, "second": {"name": "HfSe3", "formula": "HfSe3", "structure_type": "chains of trigonal prisms, like ZrSe₃", "edges_against_the_facing_vacuum_eV": {"r2SCAN": {"valence": -5.581, "conduction": -4.835}, "HSE06": {"valence": -5.812, "conduction": -4.623}, "HSE06_with_spin_orbit_shift": {"valence": -5.667, "conduction": -4.614}}, "edges_in_this_cell's_zone": ["Γ", "0.60 Å⁻¹ from Γ"], "gap_eV": 1.053, "least_direct_gap_eV": 1.245, "vacuum_rise_from_far_to_facing_side_eV": 0.0, "before_relaxing": {"symbols": ["Se", "Hf", "Se", "Se", "Hf", "Se", "Se", "Se"], "cell": [[3.7495, 0.0, 0.0], [0.0, 5.448172, 0.0], [0.0, 0.0, 20.192354]], "positions": [[2.812125, 4.730988, 7.0], [0.937375, 3.537263, 8.615598], [2.812125, 2.343537, 7.0], [2.812125, 3.537263, 10.597301], [2.812125, 0.813177, 11.576756], [0.937375, 0.813177, 9.595053], [0.937375, 5.067623, 13.192354], [0.937375, 2.006902, 13.192354]]}, "relaxed": {"symbols": ["Se", "Hf", "Se", "Se", "Hf", "Se", "Se", "Se"], "cell": [[3.722391, 0.0, 0.0], [0.0, 5.417273, 0.0], [0.0, 0.0, 20.156427]], "positions": [[2.791793, 4.696473, 7.0], [0.930598, 3.517202, 8.612925], [2.791793, 2.337931, 7.0], [2.791793, 3.517202, 10.576239], [2.791793, 0.808565, 11.543501], [0.930598, 0.808565, 9.580187], [0.930598, 5.046568, 13.156427], [0.930598, 1.987836, 13.156427]]}}, "alignment": "type I, with both carriers lowest in HfSe₃", "barriers_from_first_into_second_eV": {"electron": -0.313, "hole": -1.084}, "stack": {"principal_strains": [[0.0139, -0.0106], [0.011, -0.0134]], "spacing_A": 3.605, "rigid_binding_meV_per_A2": 11.83, "rise_of_second_sheet_by_the_dipole_eV": 0.004, "before_relaxing": {"symbols": ["I", "Pb", "I", "I", "Pb", "I", "I", "Pb", "I", "I", "Pb", "I", "I", "Pb", "I", "I", "Pb", "I", "I", "Pb", "I", "I", "Pb", "I", "I", "Pb", "I", "I", "Pb", "I", "Se", "Hf", "Se", "Se", "Hf", "Se", "Se", "Se", "Se", "Hf", "Se", "Se", "Hf", "Se", "Se", "Se", "Se", "Hf", "Se", "Se", "Hf", "Se", "Se", "Se", "Se", "Hf", "Se", "Se", "Hf", "Se", "Se", "Se", "Se", "Hf", "Se", "Se", "Hf", "Se", "Se", "Se", "Se", "Hf", "Se", "Se", "Hf", "Se", "Se", "Se", "Se", "Hf", "Se", "Se", "Hf", "Se", "Se", "Se", "Se", "Hf", "Se", "Se", "Hf", "Se", "Se", "Se", "Se", "Hf", "Se", "Se", "Hf", "Se", "Se", "Se"], "cell": [[12.245667, 0.0, 0.0], [-5.247715, 14.782795, 0.0], [0.0, 0.0, 27.398203]], "positions": [[6.997553, 0.98552, 7.0], [8.746991, 2.956559, 8.883888], [6.122933, 3.449319, 10.767776], [4.373695, 8.376917, 7.0], [6.123133, 10.347956, 8.883888], [3.499075, 10.840716, 10.767776], [3.498876, 3.942079, 7.0], [5.248314, 5.913118, 8.883888], [2.624257, 6.405877, 10.767776], [-2.623658, 14.290035, 7.0], [4.373495, 1.478279, 8.883888], [1.749438, 1.971039, 10.767776], [0.875019, 11.333476, 7.0], [2.624456, 13.304515, 8.883888], [0.000399, 13.797275, 10.767776], [0.0002, 6.898638, 7.0], [1.749638, 8.869677, 8.883888], [-0.87442, 9.362436, 10.767776], [-0.874619, 2.463799, 7.0], [0.874819, 4.434838, 8.883888], [-1.749239, 4.927598, 10.767776], [5.248514, 12.811756, 7.0], [0.0, 0.0, 8.883888], [9.62161, 0.49276, 10.767776], [-3.498477, 9.855197, 7.0], [-1.749039, 11.826236, 8.883888], [-4.373096, 12.318995, 10.767776], [7.872372, 5.420358, 7.0], [-2.623858, 7.391397, 8.883888], [6.997752, 7.884157, 10.767776], [8.11487, 1.56752, 20.398203], [5.954913, 1.316111, 18.785278], [1.851579, 14.204965, 20.398203], [7.607082, 0.494845, 16.821964], [1.193041, 12.81384, 15.854702], [-0.459128, 13.635106, 17.818016], [6.613451, 2.707236, 14.241776], [0.048661, 14.707781, 14.241776], [3.838843, 9.780184, 20.398203], [1.678886, 9.528775, 18.785278], [2.823267, 7.634834, 20.398203], [3.331055, 8.707509, 16.821964], [2.16473, 6.243709, 15.854702], [0.512561, 7.064975, 17.818016], [2.337423, 10.919899, 14.241776], [1.020349, 8.13765, 14.241776], [6.171494, 14.707782, 20.398203], [4.011537, 14.456373, 18.785278], [5.155917, 12.562432, 20.398203], [5.663706, 13.635107, 16.821964], [4.49738, 11.171307, 15.854702], [2.845211, 11.992574, 17.818016], [9.917789, 1.064703, 14.241776], [3.352999, 13.065249, 14.241776], [4.810532, 3.210053, 20.398203], [2.650574, 2.958644, 18.785278], [3.794955, 1.064703, 20.398203], [4.302743, 2.137378, 16.821964], [-2.111298, 14.456373, 15.854702], [1.484249, 0.494844, 17.818016], [3.309112, 4.349768, 14.241776], [1.992037, 1.567519, 14.241776], [7.143182, 8.137651, 20.398203], [4.983225, 7.886242, 18.785278], [6.127606, 5.992301, 20.398203], [6.635394, 7.064976, 16.821964], [5.469068, 4.601176, 15.854702], [3.8169, 5.422443, 17.818016], [5.641762, 9.277367, 14.241776], [4.324688, 6.495118, 14.241776], [-2.769834, 13.065249, 20.398203], [7.315876, 12.81384, 18.785278], [8.460256, 10.919899, 20.398203], [-3.277623, 11.992574, 16.821964], [7.801719, 9.528775, 15.854702], [6.14955, 10.350041, 17.818016], [-4.271254, 14.204965, 14.241776], [6.657338, 11.422716, 14.241776], [-1.798146, 6.495118, 20.398203], [8.287564, 6.243709, 18.785278], [9.431945, 4.349768, 20.398203], [9.939733, 5.422443, 16.821964], [8.773407, 2.958644, 15.854702], [7.121238, 3.77991, 17.818016], [8.946101, 7.634834, 14.241776], [7.629027, 4.852585, 14.241776], [0.534504, 11.422717, 20.398203], [-1.625453, 11.171308, 18.785278], [-0.481072, 9.277366, 20.398203], [0.026716, 10.350042, 16.821964], [-1.139609, 7.886242, 15.854702], [9.453889, 8.707508, 17.818016], [-0.966915, 12.562432, 14.241776], [-2.28399, 9.780183, 14.241776], [1.506193, 4.852586, 20.398203], [-0.653764, 4.601177, 18.785278], [0.490616, 2.707235, 20.398203], [0.998405, 3.779911, 16.821964], [12.077746, 1.316111, 15.854702], [10.425577, 2.137377, 17.818016], [0.004773, 5.992301, 14.241776], [10.933365, 3.210052, 14.241776]]}, "relaxed": {"symbols": ["I", "Pb", "I", "I", "Pb", "I", "I", "Pb", "I", "I", "Pb", "I", "I", "Pb", "I", "I", "Pb", "I", "I", "Pb", "I", "I", "Pb", "I", "I", "Pb", "I", "I", "Pb", "I", "Se", "Hf", "Se", "Se", "Hf", "Se", "Se", "Se", "Se", "Hf", "Se", "Se", "Hf", "Se", "Se", "Se", "Se", "Hf", "Se", "Se", "Hf", "Se", "Se", "Se", "Se", "Hf", "Se", "Se", "Hf", "Se", "Se", "Se", "Se", "Hf", "Se", "Se", "Hf", "Se", "Se", "Se", "Se", "Hf", "Se", "Se", "Hf", "Se", "Se", "Se", "Se", "Hf", "Se", "Se", "Hf", "Se", "Se", "Se", "Se", "Hf", "Se", "Se", "Hf", "Se", "Se", "Se", "Se", "Hf", "Se", "Se", "Hf", "Se", "Se", "Se"], "cell": [[12.245667, 0.0, 0.0], [-5.247715, 14.782795, 0.0], [0.0, 0.0, 27.590057]], "positions": [[6.980103, 1.052778, 7.023913], [8.724282, 2.997956, 8.945023], [6.076705, 3.465066, 10.785339], [4.352004, 8.433724, 7.059039], [6.14704, 10.372667, 8.929082], [3.55784, 10.880465, 10.788178], [3.427111, 4.028835, 7.071729], [5.212817, 5.968073, 8.960552], [2.59693, 6.437192, 10.844073], [-2.646157, 14.319586, 7.002138], [4.35753, 1.512001, 8.872534], [1.756163, 1.975498, 10.771611], [0.874941, 11.345917, 7.002144], [2.650513, 13.322821, 8.849718], [0.05501, 13.805218, 10.714017], [-0.050228, 6.958992, 7.09346], [1.751335, 8.910309, 8.94472], [-0.829196, 9.410305, 10.82781], [-0.924048, 2.527109, 7.067855], [0.832128, 4.48348, 8.968099], [10.46082, 4.950273, 10.860555], [5.26797, 12.825118, 7.003898], [0.007177, 0.018201, 8.888798], [9.641968, 0.47945, 10.757193], [8.73423, 9.861533, 7.039379], [-1.730594, 11.842139, 8.875262], [7.94971, 12.337299, 10.777805], [7.828049, 5.493218, 7.099763], [9.604039, 7.433851, 8.993225], [6.988938, 7.906584, 10.858495], [8.140941, 1.536613, 20.582813], [5.958468, 1.303762, 18.963345], [1.83194, 14.211666, 20.589358], [7.610267, 0.480081, 16.995648], [1.189417, 12.80475, 16.027553], [-0.456612, 13.616648, 18.007436], [6.614013, 2.688352, 14.443588], [0.060808, 14.690361, 14.433358], [3.862936, 9.744337, 20.560791], [1.680385, 9.512289, 18.940049], [2.803092, 7.636989, 20.560838], [3.332148, 8.692702, 16.966768], [2.173512, 6.226874, 16.002616], [0.51999, 7.052849, 17.977085], [2.289029, 10.907119, 14.444615], [1.034411, 8.085825, 14.351728], [6.196107, 14.669104, 20.585019], [4.014093, 14.440571, 18.964195], [5.134938, 12.561484, 20.584874], [5.664883, 13.618763, 16.990097], [4.49073, 11.163103, 16.019555], [2.846217, 11.982638, 17.995796], [9.880709, 1.036575, 14.492355], [3.353906, 13.011747, 14.350254], [4.834383, 3.180171, 20.585744], [2.654522, 2.949035, 18.957172], [3.773704, 1.072171, 20.578978], [4.309033, 2.124801, 16.992654], [-2.11492, 14.431565, 16.042418], [1.486977, 0.472854, 18.016796], [3.317455, 4.368457, 14.344265], [2.043632, 1.564448, 14.498253], [7.164833, 8.104815, 20.566059], [4.984839, 7.870958, 18.93772], [6.105175, 5.997334, 20.559823], [6.641509, 7.049911, 16.968017], [5.479598, 4.586354, 16.017048], [3.818365, 5.406919, 17.98232], [5.617438, 9.312552, 14.362869], [4.369776, 6.480226, 14.414184], [-2.745427, 13.021377, 20.580738], [7.315645, 12.793656, 18.960265], [-3.806503, 10.913892, 20.574317], [-3.281805, 11.977244, 16.982428], [7.793576, 9.510826, 16.015419], [6.146363, 10.332743, 17.988565], [-4.28532, 14.253889, 14.362519], [6.681097, 11.418228, 14.428731], [-1.771437, 6.472301, 20.566565], [8.291898, 6.233021, 18.944644], [9.41429, 4.364724, 20.573491], [9.947129, 5.410439, 16.973516], [8.788729, 2.954786, 16.04054], [7.123981, 3.772823, 18.000132], [8.940066, 7.638782, 14.378834], [7.654118, 4.805964, 14.375009], [0.56108, 11.385614, 20.563598], [-1.625969, 11.151854, 18.949956], [-0.498651, 9.277912, 20.569925], [0.023316, 10.335918, 16.974313], [-1.134953, 7.872913, 16.007576], [-2.789828, 8.690932, 17.982277], [-0.986562, 12.575456, 14.39174], [-2.279392, 9.76395, 14.408947], [1.53276, 4.828109, 20.57701], [-0.64773, 4.594504, 18.951242], [0.472012, 2.720556, 20.576464], [1.003825, 3.769049, 16.982195], [-0.162258, 1.299604, 16.050675], [10.431241, 2.130481, 18.015083], [-0.014362, 5.972364, 14.404599], [10.963319, 3.129819, 14.369202]]}}, "notes_on_the_results": {"warnings": ["One barrier is too near zero for this method to settle the type of alignment."]}, "run_times": ["HSE06 bands of a free sheet in our DFT code, on 12×12 k-points (3 atoms): 80 s on 16 vCPUs (Intel Xeon).", "HSE06 bands of a free sheet with spin–orbit coupling in our DFT code, on 12×12 k-points (3 atoms): 552 s on 16 vCPUs (Intel Xeon).", "r²SCAN bands of a free sheet with spin–orbit coupling in our DFT code, on 24×24 k-points (3 atoms): 36 s on 16 vCPUs (Intel Xeon).", "relaxation in r²SCAN+rVV10, in our DFT code (102 atoms): 125 s on 16 vCPUs (AMD EPYC).", "single point in r²SCAN+rVV10, in our DFT code, 3 runs (30 to 102 atoms): 19 to 97 s each on 16 vCPUs (AMD EPYC, Intel Xeon)."]}